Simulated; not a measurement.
{"formula": "Y2AlSi", "space_group": "P2_1/m", "property": "plasma frequency and Fermi velocity", "method": {"name": "r²SCAN", "program": "The DFT code and BoltzTraP2 26.3.1", "known_error": "In our tests on 28 metals, its plasma frequencies missed the measured ones by 13% in the median and were mostly too high, most of all in the magnets Fe and FeSn, at 1.7 and 2.6 times the measured."}, "notes": ["BoltzTraP2 interpolated the bands from 416 irreducible k-points. The sums over the Fermi surface are at 300 K, without spin–orbit coupling. The plasma frequency is Drude's, unscreened. All electrons are taken to have one mean free path λ, which isn't calculated. Correlations that make electrons heavier are left out.", "These are the figures of the magnetic order that is given, and can change much with that order."], "caution": "Some of these results are doubtful; see the notes after them.", "values": {"plasma_frequency_eV": 2.31, "rms_fermi_velocity_1e5_m_per_s": 3.75, "resistivity_times_mean_free_path_1e-16_ohm_m2": 36.5, "lowest_plasma_frequency_eV": 0.9, "highest_plasma_frequency_eV": 3.76, "resistivity_times_mean_free_path_along_best_axis_1e-16_ohm_m2": 14.2, "resistivity_times_mean_free_path_along_worst_axis_1e-16_ohm_m2": 176}, "structure": {"cell": {"a": 5.853, "b": 3.978, "c": 8.486, "beta": 107.92}, "sites": [["Y", "2e", 0.2031, 0.25, 0.4239], ["Y", "2e", 0.7194, 0.25, 0.9338], ["Al", "2e", 0.639, 0.25, 0.2854], ["Si", "2e", 0.1443, 0.25, 0.7886]], "relaxed_in": "r²SCAN", "starting_structure": "a calculated one from the Alexandria database"}, "ground_state": {"method": "r²SCAN", "program": "dft", "energy_above_hull_meV_per_atom": 5, "magnetic_order": "antiferromagnetic"}, "notes_on_the_results": {"notes": ["The plasma frequency is 3.76 eV along b, 1.04 at 11° from the normal to the ab plane and 0.90 at 11° from a, with a root mean square of 2.31. On their own k-mesh, these sums have 0.34 states per eV and atom at the Fermi level.", "The resistivity times λ is 14.2 × 10⁻¹⁶ Ω m² along b, 157 at 10° from the normal to the ab plane and 176 at 10° from a, with a harmonic mean of 36.5.", "Its free electrons move almost only along one direction. Such a metal often opens a gap by a Peierls distortion, which needs a larger cell or less symmetry than the relaxation allows.", "The remaining notes are on the crystal's structure and ground state.", "The crystal lies 5 meV per atom above another structure of this formula, one built by analogy with a form of Pr₂AlSi, in space group Amm2.", "Only some starts reach its moments, and DFT often gives such a metal moments that the real one lacks, so this one's may not be real."]}, "run_times": {"this_property": ["r²SCAN single point with band energies, 5 runs (16 atoms, 270 k-points, spin-polarised): from 30 s (bands at 63 k-points) to 2.0 min (bands at 320 k-points) on 16 vCPUs, summing to 5.0 min.", "BoltzTraP2, band interpolation and Boltzmann transport, 3 runs (16 atoms, 20 bands): from 3 s (154 irreducible k-points) to 7 s (416 irreducible k-points) on 4 vCPUs (AMD EPYC), summing to 14 s.", "Together these used 81 vCPU-minutes."]}}